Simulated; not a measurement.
{"formula": "CdZnS2", "space_group": "P-4m2", "property": "self-trapping of a carrier as a small polaron", "of": {"carrier": "hole"}, "method": {"name": "r²SCAN supercell at one k-point, searched from several distortions in PBEsol, with the carrier's self-interaction avoided by taking its energy from an orbital of the distorted, neutral cell and its forces from a run with a twentieth of it", "program": "VASP 6.6.1, with our DFT code for the permittivities", "known_error": "In 34 cases in oxides and halides, of which only three were free holes, it agreed with measurement on whether a carrier traps itself."}, "notes": ["A starting distortion around a single atom was calculated for S, and for no other element.", "The remaining notes are on the crystal's structure and ground state.", "The gap in r²SCAN is typically 20 to 30% too narrow, by our tests."], "values": {"trapping_energy_eV": 0.0}, "structure": {"cell": {"a": 3.953, "c": 5.709}, "sites": [["Cd", "1a", 0, 0, 0], ["Zn", "1c", 0.5, 0.5, 0.5], ["S", "2g", 0, 0.5, 0.276]], "relaxed_in": "r²SCAN", "starting_structure": "a calculated one from the Materials Project"}, "ground_state": {"method": "r²SCAN", "program": "our DFT code", "energy_above_hull_meV_per_atom": 20, "magnetic_order": "none"}, "notes_on_the_results": {"notes": ["The supercell has 48 atoms, and its images lie 10.5 Å apart. In that cell, at one k-point, VASP relaxed three starting distortions with PBEsol, in which none bound the hole, and then the likeliest of them with r²SCAN. In r²SCAN, at that k-point, the undistorted cell's highest filled orbital is 77% on S, 12% on Cd and 11% on Zn, counting only what lies within spheres about the atoms.", "No self-trapped hole was found. From the likeliest starting structure it spread through the cell in both functionals, even when the forces that it exerts on the atoms were artificially increased. So the trapping energy is given as 0. A large polaron, wider than the cell, isn't ruled out.", "The remaining notes are on the crystal's structure and ground state.", "Another structure of this formula, one built by analogy in space group I-42d, lies 12 meV per atom below the crystal."]}, "run_times": {"this_property": ["Our DFT code, r²SCAN single point (4 atoms, 96 k-points): 2 s on 4 vCPUs (Intel Xeon).", "Our DFT code, r²SCAN DFPT Γ-point phonons, permittivity and Born charges with their ground state (4 atoms, 150 k-points, 600-point k-mesh for the field's response in a reduced basis): 1.7 min on 4 vCPUs (Intel Xeon).", "pydefect, finite-size charge corrections, 3 runs: 3 to 4 s each on 4 vCPUs (AMD EPYC), summing to 10 s."]}}